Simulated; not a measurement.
{"formula": "La6Ge3SeS2", "space_group": "C2/m", "property": "band gap", "method": {"name": "HSE06, without phonons or spin–orbit coupling", "program": "dft", "known_error": "In our tests HSE06 closed several narrow gaps, of up to 0.3 eV, and an optical one of 0.75 eV. A zero can also be false where the real crystal has a lower symmetry."}, "notes": ["The calculation keeps the crystal's symmetry, so it could miss a gap that needs orbitals or charges to order, or atoms to pair."], "caution": "The crystal's structure or ground state is in some doubt; see the notes after the results.", "values": {"band_gap_eV": 0.0}, "structure": {"cell": {"a": 18.856, "b": 4.339, "c": 8.649, "beta": 102.88}, "sites": [["La", "4i", 0.1665, 0, 0.0835], ["La", "4i", 0.1692, 0, 0.584], ["La", "4i", 0.4997, 0, 0.2436], ["Ge", "2a", 0, 0, 0], ["Ge", "4i", 0.3339, 0, 0.6678], ["Se", "2c", 0, 0, 0.5], ["S", "4i", 0.3328, 0, 0.1661]], "relaxed_in": "r²SCAN+rVV10", "starting_structure": "a calculated one from the Alexandria database"}, "ground_state": {"method": "r²SCAN+rVV10", "program": "dft", "energy_above_hull_meV_per_atom": 32, "band_gap_eV": 0.0, "magnetic_order": "none"}, "notes_on_the_results": {"notes": ["The valence and conduction bands overlap, by at least 0.23 eV.", "The remaining notes are on the crystal's structure and ground state.", "The ground state's bands, in r²SCAN+rVV10, touch or overlap only slightly, and that functional can close a real gap."]}, "run_times": {"this_property": ["HSE06 single point with band energies (12 atoms, 48 k-points, bands at 8 k-points): 40 s on 16 vCPUs (AMD EPYC)."]}}